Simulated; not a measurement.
{"formula": "MgSiP2", "space_group": "I-42d", "property": "surface energy and band edges", "of": {"face": "(1 0 1)", "terminations": ["half a plane of P, with Mg at 0.62 Å beneath it as cut", "half a plane of P, with Mg at 0.62 Å beneath it as cut"]}, "method": {"name": "r²SCAN on a slab, with HSE06 for the band edges that are marked so", "program": "dft", "known_error": "In our tests on ten faces, ionisation energies were on average 0.4 eV off in HSE06 and 0.8 in r²SCAN, and up to 1.1 and 1.7 too low (MgO), and seven faces' affinities 0.3 and 0.4 eV off on average, and up to 0.9 and 1.2; the surface energy is untested."}, "notes": ["The band edges are the crystal's own, and leave out the face's states in the gap, which either side may hold.", "The cut leaves half of one plane on each side, and a face that ends in a whole plane can have very different values.", "The cut breaks 9.0 Mg–P (2.54 Å) and 3.0 Si–P (2.25 Å) bonds per nm², for the two new faces together.", "The slab's two sides end in the same planes, but their atoms may lie differently, so its energy and stress are their means, and any pair of numbers has one for each.", "The slab is bare and stoichiometric. A learned potential (PET-OMat) chose its cut and starting positions, from which r²SCAN relaxed it, with its middle held. A reconstruction may have been missed.", "The remaining notes are on the crystal's structure and ground state.", "The gap in r²SCAN is typically 20 to 30% too narrow, by our tests."], "caution": "Some of these results are doubtful; see the notes after them.", "structure": {"cell": {"a": 5.721, "c": 10.195}, "sites": [["Mg", "4a", 0, 0, 0], ["Si", "4b", 0, 0, 0.5], ["P", "8d", 0.2927, 0.25, 0.125]], "relaxed_in": "r²SCAN", "starting_structure": "a calculated one from the Open Quantum Materials Database", "slab": {"atoms": 80, "thickness_A": 24.9, "surface_cell": {"a": 6.51, "b": 10.38, "gamma": 98.2}}}, "values": {"mean_surface_energy_J_per_m2": 1.08, "ionisation_energy_eV": [5.08, 5.73], "electron_affinity_eV": [3.46, 4.11], "ionisation_energy_hse06_eV": [5.33, 6.02], "electron_affinity_hse06_eV": [3.33, 4.02], "filled_surface_states_above_valence_top_eV": 0.61, "mean_tensile_surface_stress_averaged_over_directions_N_per_m": 1.7, "outer_atoms_move_out_from_slab_middle_A": [{"P": -0.36}, {"P": 0.17}]}, "ground_state": {"method": "r²SCAN", "program": "dft", "energy_above_hull_meV_per_atom": 0, "magnetic_order": "none"}, "notes_on_the_results": {"notes": ["Relaxing forms new P–P bonds of 2.31 Å.", "It moves Mg atoms by up to 1.5 Å, so the values are of a face that has rearranged, and may no longer end as it was cut.", "Another cut of this face, which the learned potential puts about as low or lower, wasn't calculated to the end or failed a check."]}, "run_times": {"this_property": ["The learned potential PET-OMat, first guess at the structure, which DFT may not use (8 atoms): 16 s on 4 vCPUs (AMD EPYC).", "The learned potential PET-OMat, screening and relaxations of candidate slabs, 3 runs (at most 128 atoms): from 61 s (1 face) to 6.4 min (13 faces) on 16 vCPUs (AMD EPYC), summing to 8.9 min.", "r²SCAN relaxation in a fixed cell, 7 runs (cell with vacuum): from 21 s (24 atoms, 9 k-points, 4 steps) to 14 min (80 atoms, 12 k-points, 5 steps) on 16 vCPUs, summing to 26 min.", "r²SCAN single point, 11 runs: from 5 s (8 atoms, 80 k-points) to 44 s (8 atoms, 1,170 k-points) on 4 vCPUs (AMD EPYC), summing to 3.8 min.", "r²SCAN single point, 15 runs: from 14 s (48 atoms, 6 k-points, cell with vacuum) to 8.1 min (80 atoms, 54 k-points, cell with vacuum) on 16 vCPUs, summing to 23 min.", "r²SCAN single point with band energies, 3 runs (cell with vacuum): from 50 s (40 atoms, 16 k-points, bands at 20 k-points) to 5.0 min (80 atoms, 15 k-points, bands at 17 k-points) on 16 vCPUs, summing to 10 min.", "r²SCAN single point with band energies (8 atoms, 75 k-points, bands at 1 k-point): 4 s on 4 vCPUs (AMD EPYC).", "HSE06 single point with band energies (8 atoms, 75 k-points, bands at 3 k-points): 37 s on 16 vCPUs (Intel Xeon).", "HSE06 single point, 3 runs (cell with vacuum): from 59 s (24 atoms, 4 k-points) to 6.7 min (48 atoms, 6 k-points) on 16 vCPUs (AMD EPYC), summing to 11 min.", "Together these used 22 vCPU-hours.", "These runs were for 6 cuts of its faces together."]}}